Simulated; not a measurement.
{"formula": "Li2ZrO3", "space_group": "C2/c", "property": "relaxed structure and ground state", "method": {"name": "B3LYP", "program": "dft", "in_general": "The crystal is relaxed with density functional theory in a plane-wave PAW code, using B3LYP, a hybrid functional that was fitted to molecules, with a fifth of exact exchange, with spin. DFT starts from a learned potential's guess (PET-MAD or PET-OMat) where that lies near the starting structure, and from the starting structure too where the guess goes far. A few collinear magnetic orders are tried wherever a moment survives, and the relaxation keeps the starting symmetry unless such an order lowers it. All this is at 0 K, for perfectly ordered crystals, without zero-point energy, spin–orbit coupling, a Hubbard U or long-range dispersion forces. Here r²SCAN relaxes each crystal first and searches its magnetic orders. B3LYP then relaxes it again on a coarser k-mesh, and its energy is corrected to the usual mesh by the change that r²SCAN shows between the two. In HSE06, where we tested it, that leaves an error of about 2 meV per atom in an insulator, and up to 20 in a metal. Where both functionals give a crystal no moments and a gap of over 0.15 eV, and r²SCAN shows that the coarser mesh displaces its structure, that is corrected in the same way."}, "values": {"volume_Å3_per_atom": 10.47, "density_g_per_cm3": 4.05, "formation_energy_eV_per_atom": -3.025, "band_gap_eV": 5.92, "least_direct_gap_eV": 5.92, "magnetic_order": "none"}, "structure": {"cell": {"a": 5.547, "b": 9.01, "c": 5.522, "beta": 114.44}, "sites": [["Li", "4e", 0, 0.234, 0.25], ["Li", "4e", 0, 0.9258, 0.25], ["Zr", "4e", 0, 0.5898, 0.25], ["O", "4c", 0.25, 0.25, 0], ["O", "8f", 0.2271, 0.425, 0.5246]], "relaxed_in": "B3LYP", "starting_structure": "a calculated one from the Materials Project", "before_relaxation": {"space_group": "C2/c", "cell": {"a": 5.349, "b": 9.029, "c": 5.385, "beta": 111.78}, "sites": [["Li", "4e", 0, 0.2403, 0.25], ["Li", "4e", 0, 0.9242, 0.25], ["Zr", "4e", 0, 0.5913, 0.25], ["O", "4c", 0.25, 0.25, 0], ["O", "8f", 0.2321, 0.4241, 0.5117]]}}, "notes_on_the_results": {"notes": ["Relaxed Li₂ZrO₃: space group C2/c, 12 atoms in the primitive cell, 10.47 Å³ per atom, 4.05 g/cm³", "Neighbours: Li1 has 6 O (2 at 2.08, 2 at 2.30 and 2 at 2.33 Å) [LiO₆ octahedron, uneven bonds, angles 82 to 99°]. Li2 has 6 O (2 at 2.02, 2 at 2.18 and 2 at 2.55 Å) [LiO₆ octahedron, uneven bonds, angles 84 to 97°]. Zr has 6 O (2 at 2.08, 2 at 2.11 and 2 at 2.12 Å) [ZrO₆ octahedron, angles 82 to 93°]. O1 has 2 Zr at 2.08 Å and 4 Li (2 at 2.18 and 2 at 2.33 Å). O2 has 4 Li at 2.02 to 2.55 Å and 2 Zr at 2.11 and 2.12 Å. The shortest Li–Li distance is 2.78 Å, Li–Zr 3.00 Å and Zr–Zr 3.20 Å.", "Formation energy: −3.025 eV per atom, from bcc Li (space group Im-3m), hcp Zr (space group P6_3/mmc) and O₂ molecules.", "Magnetism: no moments.", "r²SCAN had relaxed the crystal to 10.11 Å³ per atom.", "Band gap (B3LYP): 5.92 eV, direct, at the zone-boundary point k = (0, 1, 0). On this structure r²SCAN's gap is 4.53 eV, and direct. Here k is in the reciprocal axes of the conventional cell."]}, "run_times": {"this_calculation": ["r²SCAN single point, 4 runs (12 atoms): from 3 s (3×3×3 k-mesh) to 14 s (288 k-points) on 4 vCPUs (AMD EPYC), summing to 34 s.", "r²SCAN relaxation (12 atoms, 84 k-points, 6 steps): 11 s on 4 vCPUs (AMD EPYC).", "B3LYP relaxation (12 atoms, 3×3×3 k-mesh, 7 steps): 31 s on 16 vCPUs (Intel Xeon).", "r²SCAN single point with band energies (12 atoms, 84 k-points, bands at 150 k-points): 12 s on 16 vCPUs (Intel Xeon).", "r²SCAN single point with band energies (12 atoms, 84 k-points, bands at 5 k-points): 4 s on 4 vCPUs (AMD EPYC).", "B3LYP single point with band energies (12 atoms, 42 k-points, bands at 3 k-points): 18 s on 16 vCPUs (AMD EPYC).", "Together these used 20 vCPU-minutes."]}}